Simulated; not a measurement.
{"formula": "Na2LiAgCl4", "space_group": "Imma", "property": "refractive index and optical absorption", "method": {"name": "r²SCAN by independent particles, moved to HSE06's gap, without excitons, local fields, phonons or spin–orbit coupling", "program": "dft", "known_error": "In our tests on 54 crystals with direct gaps over 1.2 eV, it missed the refractive index measured below the gap by 3% on average, while Abbe numbers were about a quarter too high, and absorption near the edge was often only half the measured."}, "notes": ["The onsets rest on HSE06's gap, which is too narrow in such halides, and leave out excitons, which lower a real edge and so take back part of that error. In our tests on five, that gap lay from 1.5 eV under the measured edge of absorption to 0.3 above it.", "The remaining notes are on the crystal's structure and ground state.", "r²SCAN puts Cu's and Ag's filled d levels too high, so such a compound's gap is typically 1 to 2 eV too narrow, and can close."], "values": {"refractive_index_at_long_wavelengths": 1.71, "electronic_permittivity": 2.92, "refractive_index_at_589_nm": 1.73, "birefringence_at_long_wavelengths": 0.002, "birefringence_at_589_nm": 0.003, "abbe_number": 44, "onset_of_direct_absorption_at_1_per_μm_eV": 5.5, "onset_above_band_gap_eV": 0.9, "onset_of_direct_absorption_at_10_per_μm_eV": 6.75, "direct_absorption_at_589_nm_per_μm": 0, "efficiency_of_an_ideal_solar_cell_0.5_μm_thick_by_direct_absorption_percent": 0.0}, "structure": {"cell": {"a": 7.741, "b": 7.81, "c": 10.988}, "sites": [["Na", "4a", 0, 0, 0], ["Na", "4c", 0.25, 0.25, 0.25], ["Li", "4d", 0.25, 0.25, 0.75], ["Ag", "4b", 0, 0, 0.5], ["Cl", "8h", 0, 0.0132, 0.7506], ["Cl", "8i", 0.2495, 0.25, 0.9921]], "relaxed_in": "r²SCAN", "starting_structure": "a calculated one from the Alexandria database"}, "ground_state": {"method": "r²SCAN", "program": "dft", "energy_above_hull_meV_per_atom": 19, "magnetic_order": "none"}, "notes_on_the_results": {"notes": ["Every transition is moved up by 0.94 eV, which makes the least direct gap 4.60 eV, as in HSE06. That is also its band gap.", "The transition across r²SCAN's least direct gap, at Γ, is forbidden or nearly so: its Kane energy 2|p|²/m is under 0.01 eV. The first transition at that point whose mean Kane energy is 1 eV or more lies 1.55 eV higher.", "Direct absorption that is under 1 per μm, but can still matter in a thick piece, begins at the least direct gap of 4.60 eV.", "Some polarisation reaches 1 per μm at 5.40 eV, and at 5.61 eV all of them do, a spread of 0.21 eV. By axis, it is first reached at 5.40 eV along a, 5.61 eV along b and 5.58 eV along c.", "Up to 12 eV, the mean ε₂, smoothed by 0.1 eV, has peaks of 3.0 at 8.4 eV and 5.1 at 11.1 eV."]}, "run_times": {"this_property": ["HSE06 single point with band energies (16 atoms, 16 k-points, bands at 4 k-points): 16 s on 16 vCPUs (Intel Xeon).", "r²SCAN single point with independent-particle optics (16 atoms, 72 k-points, 36-point k-mesh for the optics, 132 bands, k·p interpolation between the k-points): 55 s on 4 vCPUs (Intel Xeon).", "r²SCAN single point with independent-particle optics (16 atoms, 72 k-points, 1 k-point for the optics, 34 empty bands): 24 s on 4 vCPUs (Intel Xeon).", "Together these used 9.5 vCPU-minutes."]}}